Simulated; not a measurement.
{"formula": "SbNS2F6", "space_group": "C2/m", "property": "Bader charges", "method": {"name": "r²SCAN+rVV10, with Bader's analysis of the density", "program": "our DFT code", "known_error": "In our tests on over 100 crystals, our DFT code's and VASP's mean charges of an element differed by 0.01 e in the median, and by about 0.3 e at most, in perchlorates, where our DFT code's match a calculation with all the electrons."}, "notes": ["A Bader charge is not an oxidation state: in a salt it's usually smaller, and in an alloy it also counts how the atoms share the space.", "Our own script averages the atoms' charges, and gives any maximum of the density on a bond between two like atoms of a non-metal or metalloid to those atoms.", "The values leave out spin–orbit coupling.", "The remaining notes are on the crystal's structure and ground state.", "In a crystal of molecules, the gap in r²SCAN+rVV10 was typically 35 to 45% narrower than by G₀W₀ in our tests."], "values": {"mean_charges_e": {"Sb": 3.39, "N": -1.5, "S": 1.22, "F": -0.72}, "mean_basin_volumes_Å3": {"Sb": 8.1, "N": 13.8, "S": 22.4, "F": 15.5}}, "structure": {"cell": {"a": 9.552, "b": 6.408, "c": 5.233, "beta": 90.51}, "sites": [["Sb", "2a", 0, 0, 0], ["N", "2d", 0, 0.5, 0.5], ["S", "4i", 0.3604, 0, 0.3705], ["F", "4i", 0.1092, 0, 0.7], ["F", "8j", 0.1181, 0.2087, 0.142]], "relaxed_in": "r²SCAN+rVV10", "starting_structure": "a calculated one from the Materials Project"}, "ground_state": {"method": "r²SCAN+rVV10", "program": "our DFT code", "energy_above_hull_meV_per_atom": 68, "magnetic_order": "none"}, "run_times": {"this_property": ["Our DFT code, r²SCAN+rVV10 single point with Bader charges (10 atoms, 240 k-points): 27 s on 4 vCPUs (Intel Xeon)."]}}